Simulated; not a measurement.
{"formula": "Ca2LaPd4Ga2", "space_group": "C2/m", "property": "relaxed structure and formation energy", "method": {"name": "r²SCAN", "program": "dft", "known_error": "On alloys and other crystals with few anions or none in our tests, it missed measured formation enthalpies by 0.05 eV per atom and volumes by 1.5% on average. Its competing phases and elements may have used any of our builds. Put on one zero, their energies agreed within 0.13 meV per atom in nine of ten, but about one magnetic run in fifty ended in another state."}, "notes": ["A learned potential took the relaxation's first steps, and DFT finished it. No distortion of lower symmetry was looked for, except any that an order of spins or orbitals brings, so the crystal may be unstable against one.", "The hull is built from a list of measured and predicted phases of these elements, in the same method. Most of those were relaxed by a learned potential and then loosely by DFT, which in a few left the potential's cell as it was.", "In our tests the cohesive energies of 22 transition metals missed by 0.4 eV per atom on average, and a compound carries its elements' errors in proportion.", "The states at the Fermi level are averaged over about 0.1 eV.", "A label such as Pd1 counts that element's sites, in the structure's order.", "Our list of phases has no other structure of this formula, so none was compared."], "structure": {"cell": {"a": 10.373, "b": 4.3, "c": 8.669, "beta": 99.08}, "sites": [["Ca", "4i", 0.3763, 0, 0.6089], ["La", "2a", 0, 0, 0], ["Pd", "4i", 0.0897, 0, 0.6407], ["Pd", "4i", 0.282, 0, 0.9117], ["Ga", "4i", 0.32, 0, 0.2196]], "relaxed_in": "r²SCAN", "before_relaxation": {"source": "a calculated one from the Open Quantum Materials Database", "space_group": "C2/m", "cell": {"a": 10.364, "b": 4.353, "c": 8.739, "beta": 98.29}, "sites": [["Ca", "4i", 0.375, 0, 0.6081], ["La", "2a", 0, 0, 0], ["Pd", "4i", 0.0872, 0, 0.6415], ["Pd", "4i", 0.2821, 0, 0.911], ["Ga", "4i", 0.3215, 0, 0.2191]]}}, "values": {"formation_energy_eV_per_atom": -0.808, "energy_above_hull_meV_per_atom": 36, "cohesive_energy_eV_per_atom": 4.16, "band_gap_eV": 0.0, "states_at_fermi_level_per_eV_per_atom": 0.49, "unenhanced_sommerfeld_coefficient_mJ_per_K2_per_mol_of_atoms": 1.15, "density_g_per_cm3": 6.82, "volume_Å3_per_atom": 21.22, "magnetic_order": "none", "dimensions_of_bonding": 3, "is_polar": false, "nearest_neighbours_Å": {"Pd–Ga": 2.57, "Ca–Pd": 2.94, "La–Pd": 3.13}, "neighbours": {"Ca": "6 Pd at 2.94 to 3.11 Å, 4 Ga (1 at 3.26, 1 at 3.33 and 2 at 3.45 Å) and 3 Ca (1 at 3.42 and 2 at 3.67 Å)", "La": "8 Pd (4 at 3.13, 2 at 3.14 and 2 at 3.39 Å) and 6 Ga (2 at 3.56 and 4 at 3.59 Å)", "Pd1": "2 Ga at 2.57 Å, 2 Pd at 2.83 Å, 5 Ca (1 at 3.03, 2 at 3.07 and 2 at 3.11 Å) and 1 La at 3.39 Å", "Pd2": "3 Ga (2 at 2.58 and 1 at 2.64 Å), 3 Pd (2 at 2.78 and 1 at 2.83 Å), 1 Ca at 2.94 Å and 3 La (2 at 3.13 and 1 at 3.14 Å)", "Ga": "5 Pd (2 at 2.57, 2 at 2.58 and 1 at 2.64 Å), 4 Ca (1 at 3.26, 1 at 3.33 and 2 at 3.45 Å) and 3 La (1 at 3.56 and 2 at 3.59 Å) [distorted icosahedron]"}, "lowest_mixture_of_other_formulas": [{"formula": "Ca2Pd2Ga", "space_group": "C2/c", "share_of_atoms": 0.556, "formation_energy_eV_per_atom": -0.8, "structure_is_from": "the Materials Project"}, {"formula": "LaPd2Ga", "space_group": "Pnma", "share_of_atoms": 0.444, "formation_energy_eV_per_atom": -0.898, "structure_is_from": "the Materials Project"}], "energy_above_that_mixture_meV_per_atom": 36}, "notes_on_the_results": {"notes": ["The formation energy is relative to fcc Ca, double hcp La, fcc Pd (ferromagnetic in r²SCAN, unlike the real metal; the moments lower that metal by about 10 meV per Pd atom) and α-Ga.", "No lower state came from starting with parallel spins."]}, "run_times": {"relaxation_and_ground_state": ["The learned potential PET-MAD, first guess at the structure, which DFT may not use (9 atoms): 11 s on 4 vCPUs (AMD EPYC).", "r²SCAN single point, 2 runs (9 atoms): 15 s (192 k-points, light settings) and 18 s (60 k-points, spin-polarised) on 4 vCPUs (AMD EPYC).", "r²SCAN single point, 3 runs (9 atoms): from 7 s (192 k-points, spin-polarised, light settings) to 13 s (480 k-points) on 16 vCPUs (AMD EPYC), summing to 28 s.", "r²SCAN relaxation (9 atoms, 200 k-points, 5 steps): 12 s on 16 vCPUs (AMD EPYC).", "r²SCAN single point with band energies (9 atoms, 240 k-points, bands at 347 k-points): 21 s on 16 vCPUs (AMD EPYC).", "Together these used 19 vCPU-minutes."]}}